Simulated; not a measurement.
{"formula": "Ni7Si2P5", "space_group": "Pbcn", "property": "Bader charges", "method": {"name": "r²SCAN, with Bader's analysis of the density", "program": "our DFT code", "known_error": "In our tests on over 100 crystals, our DFT code's and VASP's mean charges of an element differed by 0.01 e in the median, and by about 0.3 e at most, in perchlorates, where our DFT code's match a calculation with all the electrons."}, "notes": ["Sites are numbered by element in the order of the structure's list, and are given only where an element's atoms differ by 0.05 e or more.", "A Bader charge is not an oxidation state: in a salt it's usually smaller, and in an alloy it also counts how the atoms share the space.", "Our own script averages the atoms' charges, and gives any maximum of the density on a bond between two like atoms of a non-metal or metalloid to those atoms.", "Electrons between the atoms, as in an electride, count as an atom's unless the density has a maximum there."], "structure": {"cell": {"a": 23.915, "b": 5.891, "c": 4.865}, "sites": [["Ni", "4a", 0, 0, 0], ["Ni", "8d", 0.0727, 0.4634, 0.0002], ["Ni", "8d", 0.1395, 0.0447, 0.9959], ["Ni", "8d", 0.2076, 0.4749, 0.0003], ["Si", "8d", 0.2168, 0.1573, 0.7287], ["P", "4c", 0, 0.3315, 0.25], ["P", "8d", 0.072, 0.1756, 0.6982], ["P", "8d", 0.1422, 0.3188, 0.3053]], "relaxed_in": "r²SCAN", "starting_structure": "a calculated one from the Materials Project"}, "values": {"mean_charges_e": {"Ni": 0.03, "Si": 0.51, "P": -0.25}, "charges_of_unlike_sites_e": {"Ni1": 0.23, "Ni2": 0.25, "Ni3": 0.03, "Ni4": -0.27, "P1": -0.22, "P2": -0.24, "P3": -0.28}, "mean_basin_volumes_Å3": {"Ni": 10.5, "Si": 12.9, "P": 14.4}}, "ground_state": {"method": "r²SCAN", "program": "our DFT code", "energy_above_hull_meV_per_atom": 51, "magnetic_order": "none"}, "run_times": {"this_property": ["Our DFT code, r²SCAN single point with Bader charges (56 atoms, 160 k-points): 2.4 min on 16 vCPUs (AMD EPYC)."]}}